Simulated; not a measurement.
{"formula": "Pd8GeAs2", "space_group": "C2/m", "property": "relaxed structure and formation energy", "method": {"name": "r²SCAN", "program": "dft", "known_error": "On alloys and other crystals with few anions or none in our tests, it missed measured formation enthalpies by 0.05 eV per atom and volumes by 1.5% on average. Its competing phases and elements may have used any of our builds. Put on one zero, their energies agreed within 0.13 meV per atom in nine of ten, but about one magnetic run in fifty ended in another state."}, "notes": ["A learned potential took the relaxation's first steps, and DFT finished it. No distortion of lower symmetry was looked for, except any that an order of spins or orbitals brings, so the crystal may be unstable against one.", "The hull is built from a list of measured and predicted phases of these elements, in the same method. Most of those were relaxed by a learned potential and then loosely by DFT, which in a few left the potential's cell as it was.", "In our tests the cohesive energies of 22 transition metals missed by 0.4 eV per atom on average, and a compound carries its elements' errors in proportion.", "The states at the Fermi level are averaged over about 0.1 eV.", "A label such as Pd1 counts that element's sites, in the structure's order.", "Our list of phases has no other structure of this formula, so none was compared."], "structure": {"cell": {"a": 14.473, "b": 4.105, "c": 6.092, "beta": 111.61}, "sites": [["Pd", "4i", 0.0895, 0, 0.4525], ["Pd", "4i", 0.1726, 0, 0.9615], ["Pd", "4i", 0.3063, 0, 0.6988], ["Pd", "4i", 0.4689, 0, 0.1994], ["Ge", "2a", 0, 0, 0], ["As", "4i", 0.3238, 0, 0.3173]], "relaxed_in": "r²SCAN", "before_relaxation": {"source": "a calculated one from the Alexandria database", "space_group": "C2/m", "cell": {"a": 14.517, "b": 4.132, "c": 6.181, "beta": 111.68}, "sites": [["Pd", "4i", 0.0901, 0, 0.4549], ["Pd", "4i", 0.1727, 0, 0.9596], ["Pd", "4i", 0.3078, 0, 0.7021], ["Pd", "4i", 0.4691, 0, 0.2004], ["Ge", "2a", 0, 0, 0], ["As", "4i", 0.3226, 0, 0.3184]]}}, "values": {"formation_energy_eV_per_atom": -0.398, "energy_above_hull_meV_per_atom": 12, "cohesive_energy_eV_per_atom": 4.25, "band_gap_eV": 0.0, "states_at_fermi_level_per_eV_per_atom": 0.36, "unenhanced_sommerfeld_coefficient_mJ_per_K2_per_mol_of_atoms": 0.84, "density_g_per_cm3": 10.6, "volume_Å3_per_atom": 15.29, "magnetic_order": "none", "dimensions_of_bonding": 3, "is_polar": false, "nearest_neighbours_Å": {"Pd–As": 2.43, "Pd–Ge": 2.51}, "neighbours": {"Pd1": "2 As at 2.54 Å, 1 Ge at 2.58 Å and 7 Pd at 2.77 to 2.94 Å", "Pd2": "3 As (1 at 2.45 and 2 at 2.68 Å), 1 Ge at 2.59 Å and 8 Pd at 2.81 to 2.94 Å", "Pd3": "3 As (1 at 2.43 and 2 at 2.76 Å) and 10 Pd at 2.85 to 3.13 Å", "Pd4": "1 As at 2.46 Å, 2 Ge at 2.51 Å and 7 Pd at 2.77 to 3.09 Å", "Ge": "8 Pd (4 at 2.51, 2 at 2.58 and 2 at 2.59 Å) [distorted cube]", "As": "9 Pd at 2.43 to 2.76 Å"}, "lowest_mixture_of_other_formulas": [{"formula": "Pd3As", "space_group": "I-4", "share_of_atoms": 0.727, "formation_energy_eV_per_atom": -0.368, "structure_is_from": "the Materials Project"}, {"formula": "Pd2Ge", "space_group": "P-62m", "share_of_atoms": 0.273, "formation_energy_eV_per_atom": -0.522, "structure_is_from": "the Materials Project"}], "energy_above_that_mixture_meV_per_atom": 12}, "notes_on_the_results": {"notes": ["Through its 2 As, Pd1 shares edges with 2 Pd, and corners with 12 Pd (Pd–As–Pd 71 to 148°). Through their 3 As, Pd2 and Pd3 each share edges with 4 Pd, and corners with 16 Pd (Pd–As–Pd 66 to 148°). Through its 1 As, Pd4 shares corners with 8 Pd (Pd–As–Pd 66 to 133°). That count leaves out Ge.", "The formation energy is relative to fcc Pd (ferromagnetic in r²SCAN, unlike the real metal; the moments lower that metal by about 10 meV per Pd atom), diamond Ge and black As (not its usual form).", "The relaxed crystal is itself among the listed phases, one from Alexandria.", "No lower state came from starting with parallel spins."]}, "run_times": {"relaxation_and_ground_state": ["The learned potential PET-MAD, first guess at the structure, which DFT may not use (11 atoms): 11 s on 4 vCPUs (AMD EPYC).", "r²SCAN single point, 2 runs (11 atoms): 14 s (192 k-points, light settings) and 16 s (60 k-points, spin-polarised) on 4 vCPUs (AMD EPYC).", "r²SCAN single point, 3 runs (11 atoms): from 9 s (192 k-points, spin-polarised, light settings) to 13 s (512 k-points) on 16 vCPUs (AMD EPYC), summing to 32 s.", "r²SCAN relaxation (11 atoms, 243 k-points, 6 steps): 18 s on 16 vCPUs (AMD EPYC).", "r²SCAN single point with band energies (11 atoms, 300 k-points, bands at 372 k-points): 25 s on 16 vCPUs (AMD EPYC).", "Together these used 23 vCPU-minutes."]}}